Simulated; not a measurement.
{"reaction": "W(OtBu)5 → W(OH)(OtBu)4 + Me2C=CH2", "what": "Loss of an alkene from OtBu in pentakis(tert-butoxo)tungsten, in the gas", "ligands": {"OtBu": "tert-butoxo", "OH": "hydroxo"}, "about": "Each species is calculated as one uncharged molecule in vacuum, in its lowest form found, whatever its form in a real solid, liquid or vapour. Molecules are chosen to fill series, and some have never been made.", "series": ["Loss of an alkene from OtBu in M(OtBu)5, in the gas", "Loss of an alkene from X in WX5, in the gas"], "method": {"program": "The DFT code, in Gaussian basis sets, with all electrons and scalar relativity (X2C).", "structures": "Shapes, conformers and spins were searched with the learned potential OrbMol-v2. The lowest few of each spin were then relaxed in PBE0-D3(BJ), which also gave the harmonic vibrations. That used x2c-TZVPPall on C and H, and the energies' basis on other atoms.", "energies": "Single points on those structures, each with a search for lower electronic states, in x2c-TZVPPall (quadruple zeta from K on) with added diffuse functions, and with no counterpoise correction. Open shells are unrestricted, and so is a singlet where that lowers it. Each species has the spin that is lowest in ωB97M-V, which is the main method. ωB97M(2) is a double hybrid. Its second-order term can fail badly for a partly filled d shell, above all in the first row.", "thermal_terms": "An ideal gas at 1 bar, of rigid rotors with PBE0-D3(BJ)'s unscaled harmonic vibrations. The entropy of modes under about 100 cm⁻¹ is damped by Grimme's formula. Only one conformer counts, so entropies and free energies of floppy molecules are rough. All the methods share these terms, and the spin–orbit shift.", "charges_and_bond_orders": "Intrinsic charges and spin populations come from the DFT code's own form of intrinsic atomic orbitals, and bond orders are Wiberg–Mayer indices in similar orbitals.", "spin_orbit_coupling": "Its shift is that of self-consistent two-component PBE0, in a triple-zeta basis with spin–orbit core potentials on heavy atoms. A light degenerate radical has its first-order lowering instead, and a free F, Cl or Br atom has its hydride's shift plus that lowering (an atom's from the DFT code's built-in PBE atom)."}, "check_against_measurements": "This kind of step is unchecked, as the check had no such case. On 16 measured enthalpies of reductive elimination (of H2, CH4, SiH4 or a halogen, mostly from groups 13 and 14), ωB97M-V is off by a mean of 11 kJ/mol (3.7%), and passes the marks that were set beforehand.", "check_of_the_search": "Of 139 random reactions that were searched again, with 2.5 times the effort and other random starts, 0 of 263 species and 2 of 32 saddles came out over 4 kJ/mol lower. The largest fall in a barrier was 41 kJ/mol (13%). The reaction enthalpies moved by a mean of 0.1 kJ/mol (0.04%). That leaves out 1 whose repeat hadn't ended.", "doubts": ["Some of these results are doubtful; see the notes after them."], "products_less_reactants": {"enthalpy_at_298_K_kJ_per_mol": {"ωB97M-V": 52.6, "PBE0-D3(BJ)": 54.5, "r²SCAN-D4": 47.3, "ωB97M(2)": 53.5}, "agreement": "The 4 values agree on its sign. They span 7 kJ/mol, or 14% of ωB97M-V's.", "its_parts_kJ_per_mol": {"ωB97M-V electronic energy": 61.4, "spin–orbit shift": 0.3, "PBE0-D3(BJ) zero-point energy": -10.6, "heating to 298 K": 1.4}, "PBE0-D3(BJ)_entropy_at_298_K_J_per_mol_K": 195, "ωB97M-V_Gibbs_energy_at_1_bar_kJ_per_mol": {"298 K": -6, "500 K": -47, "700 K": -87}, "D3(BJ)_dispersion's_part_of_PBE0's_value_kJ_per_mol": 34.9}, "barrier": {"path": "One step, in the reactant's spin, in which a hydrogen moves from the alkyl group's second carbon to the ligand's donor atom, whose bond to that group breaks. No other mechanism was searched, and one may be faster.", "search": "It's the lowest found in 48 tries with the learned potential OrbMol-v2, refined in ωB97M-V. It was followed downhill to both sides in ωB97M-V too.", "check_against_measurements": "This kind of step is unchecked, as the check had no such case. A check on 9 measured activation energies (of β-hydride elimination from alkyls of B, Al and Ga, and of the decay of SiH4, Si2H6 and GeH4) missed its marks, as only 5 gave a saddle in PBE0. With ωB97M-V added for such saddles, 9 of the same cases give one, and ωB97M-V is off by a mean of 10 kJ/mol (6.3%), and most on Si2H6, whose saddle lies under its products. Its changes between like molecules are 83% off, and too few are clear for a verdict.", "notes": ["PBE0-D3(BJ) gave no saddle here that could be followed down to both sides, so for this barrier the structures and vibrations of the saddle and the reactants are ωB97M-V's."], "from_the_separate_reactants_to_the_saddle_without_tunnelling": {"enthalpy_at_298_K_kJ_per_mol": {"ωB97M-V": 164.9, "PBE0-D3(BJ)": 151.6, "r²SCAN-D4": 108.9, "ωB97M(2)": 168.1}, "agreement": "The 4 values agree on its sign. They span 59 kJ/mol, or 36% of ωB97M-V's.", "its_parts_kJ_per_mol": {"ωB97M-V electronic energy": 182.6, "spin–orbit shift": 1.0, "ωB97M-V zero-point energy": -18.7, "heating to 298 K": 0.1}, "ωB97M-V_entropy_at_298_K_J_per_mol_K": 2, "ωB97M-V_Gibbs_energy_at_1_bar_kJ_per_mol": {"298 K": 164, "500 K": 164, "700 K": 164}, "D3(BJ)_dispersion's_part_of_PBE0's_value_kJ_per_mol": -5.4}, "saddle_in_ωB97M-V_with_PBE0's_charges_and_orders": {"imaginary_wavenumber_cm⁻¹": 388, "breaking": [{"bond": "C–H", "length_Å": 1.177, "order": 0.69}, {"bond": "O–C", "length_Å": 2.86, "order": 0.0}], "forming": [{"bond": "O–H", "length_Å": 1.629, "order": 0.12}], "moving_hydrogen's_intrinsic_charge_e": 0.27, "centre's_intrinsic_charge_e": 1.86, "atoms_Å": "W 0.000 0.000 0.000; C -1.019 -4.164 0.380; C -0.284 -2.977 1.000; C 1.120 -3.428 1.401; C -1.050 -2.462 2.215; O -0.237 -1.958 0.003; H -1.044 -5.006 1.073; H -2.043 -3.900 0.122; H -0.510 -4.484 -0.531; H 1.063 -4.212 2.159; H 1.639 -3.846 0.534; H 1.687 -2.589 1.793; H -2.041 -2.120 1.909; H -1.173 -3.247 2.963; H -0.516 -1.629 2.671; C -1.556 -1.456 -2.756; C -2.462 -0.601 -1.871; C -3.176 0.437 -2.736; C -3.488 -1.469 -1.150; O -1.725 0.125 -0.905; H -2.126 -1.887 -3.581; H -0.761 -0.833 -3.172; H -1.110 -2.262 -2.176; H -3.796 1.081 -2.111; H -2.445 1.062 -3.252; H -3.813 -0.043 -3.482; H -4.165 -0.843 -0.567; H -2.977 -2.148 -0.471; H -4.080 -2.054 -1.857; C 3.563 -1.586 -0.511; C 3.015 -1.564 -1.864; C 2.026 -2.584 -2.232; C 3.260 -0.465 -2.719; O 1.093 0.466 -1.263; H 4.464 -0.990 -0.404; H 3.694 -2.598 -0.134; H 2.771 -1.136 0.133; H 1.684 -2.500 -3.259; H 1.174 -2.466 -1.541; H 2.431 -3.578 -2.034; H 3.013 -0.596 -3.766; H 4.138 0.135 -2.509; H 2.348 0.101 -2.234; C 2.459 1.778 1.761; C 2.004 0.465 2.394; C 1.080 0.715 3.583; C 3.229 -0.312 2.882; O 1.347 -0.356 1.432; H 3.034 2.371 2.475; H 1.601 2.359 1.431; H 3.091 1.574 0.894; H 0.167 1.201 3.252; H 0.824 -0.232 4.061; H 1.573 1.347 4.325; H 3.936 -0.479 2.068; H 3.747 0.239 3.668; H 2.927 -1.280 3.284; C -1.535 3.181 -0.376; C -1.602 2.505 0.988; C -2.987 1.931 1.265; C -1.239 3.512 2.077; O -0.618 1.469 1.074; H -2.229 4.023 -0.417; H -0.526 3.559 -0.551; H -1.787 2.475 -1.163; H -2.990 1.428 2.234; H -3.259 1.214 0.496; H -3.730 2.730 1.292; H -1.939 4.349 2.073; H -1.271 3.041 3.059; H -0.233 3.901 1.914"}}, "rates": {"method": "Transition-state theory for this one path, with no tunnelling or recrossing. It's capped where the step or its reverse would outrun the collisions of hard spheres 5 Å across. It's the forward rate alone, in the high-pressure limit, so a small molecule at a reactor's pressure can be far slower, and a surface far faster. The rates aren't checked against measurements, and an error of 10 kJ/mol changes one 8-fold at 300 °C. The methods share their entropies, whose error can be tenfold too, and isn't in the spread.", "200 °C": {"log10_of_the_rate_per_s": {"ωB97M-V": -5.1, "PBE0-D3(BJ)": -3.7, "r²SCAN-D4": 1.0, "ωB97M(2)": -5.5}, "spread_across_methods_in_powers_of_ten": 6.5, "in_ωB97M-V": {"set_by": "the saddle", "ΔH_kJ_per_mol": 165, "log10_of_the_prefactor_of_exp(−ΔH/RT)_per_s": 13.1}}, "300 °C": {"log10_of_the_rate_per_s": {"ωB97M-V": -1.9, "PBE0-D3(BJ)": -0.7, "r²SCAN-D4": 3.2, "ωB97M(2)": -2.2}, "spread_across_methods_in_powers_of_ten": 5.4, "in_ωB97M-V": {"set_by": "the saddle", "ΔH_kJ_per_mol": 165, "log10_of_the_prefactor_of_exp(−ΔH/RT)_per_s": 13.1}}, "400 °C": {"log10_of_the_rate_per_s": {"ωB97M-V": 0.4, "PBE0-D3(BJ)": 1.5, "r²SCAN-D4": 4.8, "ωB97M(2)": 0.2}, "spread_across_methods_in_powers_of_ten": 4.6, "in_ωB97M-V": {"set_by": "the saddle", "ΔH_kJ_per_mol": 165, "log10_of_the_prefactor_of_exp(−ΔH/RT)_per_s": 13.2}}}, "species": [{"species": "W(OtBu)5", "name": "pentakis(tert-butoxo)tungsten", "formula": "C20H45O5W", "spin": "doublet", "⟨S²⟩_in_ωB97M-V": 0.753, "starts_relaxed": {"by the learned potential": 56, "by DFT, until clearly higher": 1}, "in_PBE0-D3(BJ)": {"bonds_to_the_centre": [{"ligand": "OtBu", "count": 1, "distances_Å": {"W–O": 1.933}, "bond_order": 0.8, "relaxed_force_constant_N_per_m": 320, "ligand's_intrinsic_charge_e": -0.41}, {"ligand": "OtBu", "count": 2, "distances_Å": {"W–O": 1.894}, "bond_order": 0.91, "relaxed_force_constant_N_per_m": 377, "ligand's_intrinsic_charge_e": -0.36}, {"ligand": "OtBu", "count": 1, "distances_Å": {"W–O": 1.827}, "bond_order": 1.02, "relaxed_force_constant_N_per_m": 417, "ligand's_intrinsic_charge_e": -0.26}, {"ligand": "OtBu", "count": 1, "distances_Å": {"W–O": 1.944}, "bond_order": 0.79, "relaxed_force_constant_N_per_m": 302, "ligand's_intrinsic_charge_e": -0.43}], "angles_degrees": {"O–W–O": [86, 87, 89, 90, 93, 95, 117, 121, 122, 171]}, "centre's_charge_e": {"intrinsic": 1.81, "Bader": 2.83}, "centre's_intrinsic_spin_population": 0.86, "dipole_moment_D": 1.95, "highest_filled_level_eV": -4.34, "orbital_gap_eV": 3.29, "zero_point_energy_kJ_per_mol": 1652.9, "entropy_at_298_K_J_per_mol_K": 887, "strongest_harmonic_infrared_bands_[cm⁻¹,km/mol]": [[973, 857], [1076, 253], [1202, 424], [1213, 280], [3132, 371]], "atoms_Å": "W 0.000 0.000 0.000; C -0.106 -4.199 -0.480; C 0.239 -3.082 0.496; C 1.753 -2.945 0.604; C -0.371 -3.374 1.861; O -0.345 -1.902 -0.026; H 0.295 -5.156 -0.139; H -1.189 -4.292 -0.578; H 0.309 -3.981 -1.466; H 2.195 -3.871 0.974; H 2.181 -2.728 -0.376; H 2.018 -2.139 1.288; H -1.451 -3.504 1.773; H 0.050 -4.289 2.283; H -0.176 -2.548 2.543; C -3.954 0.540 -1.423; C -2.891 -0.470 -1.011; C -3.420 -1.350 0.109; C -2.463 -1.291 -2.218; O -1.788 0.315 -0.540; H -4.832 0.027 -1.818; H -4.263 1.142 -0.567; H -3.568 1.209 -2.194; H -2.668 -2.076 0.408; H -3.681 -0.736 0.974; H -4.317 -1.880 -0.218; H -1.694 -2.008 -1.938; H -2.070 -0.633 -2.996; H -3.318 -1.831 -2.630; C 3.317 -0.773 -2.272; C 2.310 0.359 -2.168; C 1.687 0.653 -3.522; C 2.946 1.595 -1.561; O 1.263 -0.101 -1.316; H 3.735 -1.003 -1.290; H 4.134 -0.490 -2.937; H 2.842 -1.672 -2.667; H 0.934 1.435 -3.436; H 1.210 -0.245 -3.919; H 2.452 0.981 -4.227; H 2.208 2.382 -1.424; H 3.740 1.963 -2.212; H 3.377 1.361 -0.586; C 2.289 1.218 2.415; C 1.022 0.526 2.894; C 0.014 1.528 3.426; C 1.358 -0.498 3.968; O 0.443 -0.220 1.821; H 2.772 1.741 3.243; H 2.053 1.938 1.632; H 2.993 0.480 2.023; H -0.206 2.277 2.670; H -0.912 1.019 3.700; H 0.409 2.028 4.313; H 2.050 -1.248 3.582; H 1.821 -0.010 4.828; H 0.453 -1.007 4.306; C -0.741 3.151 -1.662; C -0.525 3.121 -0.153; C -1.863 3.251 0.566; C 0.387 4.271 0.259; O 0.131 1.926 0.235; H -1.259 4.066 -1.957; H 0.216 3.126 -2.185; H -1.339 2.297 -1.976; H -1.720 3.282 1.647; H -2.505 2.408 0.324; H -2.363 4.175 0.266; H -0.054 5.234 -0.006; H 0.555 4.253 1.337; H 1.356 4.189 -0.237"}}, {"species": "W(OH)(OtBu)4", "name": "tetrakis(tert-butoxo)(hydroxo)tungsten", "formula": "C16H37O5W", "spin": "doublet", "⟨S²⟩_in_ωB97M-V": 0.753, "starts_relaxed": {"by the learned potential": 48, "by DFT, until clearly higher": 2}, "in_PBE0-D3(BJ)": {"bonds_to_the_centre": [{"ligand": "OH", "count": 1, "distances_Å": {"W–O": 1.962}, "bond_order": 0.77, "relaxed_force_constant_N_per_m": 295, "ligand's_intrinsic_charge_e": -0.46}, {"ligand": "OtBu", "count": 1, "distances_Å": {"W–O": 1.866}, "bond_order": 0.95, "relaxed_force_constant_N_per_m": 367, "ligand's_intrinsic_charge_e": -0.32}, {"ligand": "OtBu", "count": 1, "distances_Å": {"W–O": 1.849}, "bond_order": 0.99, "relaxed_force_constant_N_per_m": 394, "ligand's_intrinsic_charge_e": -0.3}, {"ligand": "OtBu", "count": 1, "distances_Å": {"W–O": 1.891}, "bond_order": 0.92, "relaxed_force_constant_N_per_m": 379, "ligand's_intrinsic_charge_e": -0.36}, {"ligand": "OtBu", "count": 1, "distances_Å": {"W–O": 1.928}, "bond_order": 0.81, "relaxed_force_constant_N_per_m": 336, "ligand's_intrinsic_charge_e": -0.4}], "angles_degrees": {"O–W–O": [82, 89, 91, 92, 93, 94, 116, 118, 126, 174]}, "centre's_charge_e": {"intrinsic": 1.83, "Bader": 2.83}, "centre's_intrinsic_spin_population": 0.88, "dipole_moment_D": 0.68, "highest_filled_level_eV": -4.73, "orbital_gap_eV": 3.49, "zero_point_energy_kJ_per_mol": 1359.0, "entropy_at_298_K_J_per_mol_K": 793, "strongest_harmonic_infrared_bands_[cm⁻¹,km/mol]": [[581, 200], [975, 402], [987, 861], [1202, 418], [3135, 300]], "atoms_Å": "W 0.000 0.000 0.000; O -0.526 -1.825 -0.489; H 0.063 -2.473 -0.089; C -3.819 0.707 1.632; C -2.938 -0.332 0.958; C -3.490 -0.700 -0.409; C -2.781 -1.558 1.841; O -1.657 0.293 0.805; H -4.823 0.310 1.792; H -3.895 1.602 1.012; H -3.400 0.991 2.599; H -4.495 -1.114 -0.309; H -2.851 -1.439 -0.888; H -3.549 0.188 -1.043; H -3.754 -2.016 2.027; H -2.137 -2.290 1.357; H -2.344 -1.276 2.800; C 1.471 -1.254 -3.096; C 0.476 -0.107 -3.069; C -0.918 -0.574 -3.449; C 0.934 1.033 -3.963; O 0.443 0.434 -1.742; H 1.142 -2.053 -2.433; H 2.455 -0.907 -2.774; H 1.560 -1.653 -4.107; H -0.923 -0.943 -4.477; H -1.240 -1.375 -2.786; H -1.626 0.255 -3.380; H 0.229 1.863 -3.912; H 1.002 0.699 -4.999; H 1.915 1.391 -3.647; C 3.393 0.303 0.999; C 2.438 -0.570 1.796; C 1.941 0.140 3.044; C 3.106 -1.886 2.165; O 1.321 -0.940 0.974; H 2.913 1.240 0.721; H 3.707 -0.218 0.092; H 4.284 0.526 1.589; H 1.232 -0.495 3.580; H 2.777 0.360 3.712; H 1.448 1.074 2.778; H 3.430 -2.411 1.264; H 2.407 -2.526 2.706; H 3.978 -1.710 2.797; C -0.833 3.264 -0.602; C 0.095 3.060 0.589; C -0.640 3.348 1.891; C 1.319 3.956 0.458; O 0.569 1.725 0.645; H -1.174 4.300 -0.648; H -1.711 2.621 -0.518; H -0.315 3.028 -1.533; H 0.030 3.208 2.741; H -1.009 4.376 1.908; H -1.485 2.669 2.002; H 1.993 3.796 1.301; H 1.033 5.010 0.437; H 1.857 3.725 -0.463"}}, {"species": "Me2C=CH2", "name": "isobutene", "formula": "C4H8", "smiles": "C=C(C)C", "spin": "singlet"}], "notes_on_the_results": {"doubts": ["Without the double hybrid the functionals' values of the barrier still span 56 kJ/mol, and no CCSD(T) decides between them.", "The DFT code warned of the saddle in r²SCAN-D4 (changed spin), so that method's value is less sure."]}, "run_times": ["search over shapes, conformers and spins, with the learned potential OrbMol-v2, 3 runs (12 to 71 atoms): 18 to 1,922 s each on 4 vCPUs (AMD EPYC, Intel Xeon).", "PBE0-D3(BJ) relaxations and vibrations, in the DFT code (71 atoms): 164 s on one H200.", "single points in four functionals, with PBE0's charges and bond orders, in the DFT code, 3 runs (71 atoms): 87 to 114 s each on one H200.", "PBE0-D3(BJ) relaxations and vibrations, in the DFT code (59 atoms): 2,790 s on 32 vCPUs (AMD EPYC).", "single points in four functionals, with PBE0's charges and bond orders, in the DFT code (59 atoms): 930 s on 32 vCPUs (AMD EPYC).", "PBE0-D3(BJ) relaxations and vibrations, in the DFT code (12 atoms): 16 s on 4 vCPUs (AMD EPYC).", "single points in four functionals, with PBE0's charges and bond orders, in the DFT code (12 atoms): 53 s on 4 vCPUs (AMD EPYC).", "PBE0 single points without and with spin–orbit coupling, in the DFT code, 4 runs (59 to 71 atoms): 374 to 1,082 s each on 32 vCPUs (AMD EPYC, Intel Xeon).", "PBE0 single points without and with spin–orbit coupling, in the DFT code (12 atoms): 4 s on 4 vCPUs (AMD EPYC).", "search for the saddle point, with the learned potential OrbMol-v2 (71 atoms): 4,091 s on 4 vCPUs (Intel Xeon).", "PBE0-D3(BJ) saddle search and vibrations, in the DFT code (71 atoms): 1,274 s on one H200.", "ωB97M-V saddle search, relaxations and vibrations, in the DFT code (71 atoms): 1,086 s on one H200."]}